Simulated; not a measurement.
{"series": "Al in place of the oxide's cation, in a stack of monoclinic HfO₂(010) between TiN(001) electrodes with 3.7 more O per nm², by its depth", "what_changes": "its depth", "about": "These values are gathered from the members' own records, and the series may have further members that aren't given here. A pair of members is compared in the methods that have both. The methods disagree on it if two put it in opposite orders, each by more than any stated margin, and it's otherwise too close to tell if one is within that margin. Signs are counted likewise. A percentage is null where the mean size is within the margin. Agreement between methods doesn't show that they're right.", "quantities": [{"quantity": "the formation energy at the electrode's Fermi level, with atoms from their elements, in eV", "methods_and_checks": ["Plane-wave PAW DFT, with waves that fade out about a cutoff of 510 eV and end at 561, a shifted 2×2×1 k-mesh and 0.2 eV of Gaussian smearing, extrapolated to none. The meta-GGA r²SCAN relaxed all the atoms, and so did the screened hybrid HSE06 for a defect that was put over 3.5 Å into the oxide. The other values, with the meta-GGA LAK's and the GGA PBEsol's, are single points on r²SCAN's structures. Each functional's last run had a search for lower electronic states, and a free spin unless a note says otherwise. A hybrid gives the oxide the widest gap of these, and is the least suited to the metal. Against 10 measured barriers for electrons, in stacks with stoichiometric interfaces, HSE06 was 1.34 eV off on average (42% of their size), mostly too low. That failed our check, as it did no better between like cases than predicting no change. Against 8 measured barriers for electrons, in stacks with oxidised interfaces, HSE06 was 0.80 eV off on average (25% of their size), mostly too low. That failed our check, as it did no better between like cases than predicting no change. A defect's shift of the barrier had the measured sign in 9 of 9 cases in HSE06, as a median over sites, though 7 of those medians were under 0.1 eV. No formation energy or size of a shift was checked. The cell is neutral, so any charge on the defect comes from the electrodes, whose Fermi level sets it. Every value is for this cell's 9.4 × 10¹³ defects per cm², with no correction to a lone defect. Inside the oxide that density favours smaller charges, lowers a positive defect's levels and raises a negative one's. No value has vibrations or temperature. "], "members": [{"member": "3.3 Å from the electrode's outer plane at interface 1, in the monoclinic HfO₂, where Hf131 had six O", "note": "The barrier's shift is this form's, and not the defect's in general. In r²SCAN another form is 0.03 eV higher, and at this cell's density shifts it by +0.16 eV instead of +0.00.", "HSE06": 1.49, "LAK": 1.47, "r²SCAN": 1.59, "PBEsol": 1.7}, {"member": "5.9 Å from the electrode's outer plane at interface 1, in the monoclinic HfO₂, where Hf157 had seven O", "note": "Its charge state is −1 in HSE06, LAK and r²SCAN.", "HSE06": 2.03, "LAK": 1.98, "r²SCAN": 2.12}, {"member": "8.4 Å from the electrode's outer plane at interface 1, in the monoclinic HfO₂, where Hf182 had seven O", "note": "Its charge state is −1 in HSE06, LAK and r²SCAN.", "HSE06": 2.62, "LAK": 2.57, "r²SCAN": 2.69}, {"member": "10.8 Å from the electrode's outer plane at interface 2, in the monoclinic HfO₂, where Hf205 had seven O", "note": "Its charge state is −1 in HSE06, LAK and r²SCAN.", "HSE06": 2.55, "LAK": 2.5, "r²SCAN": 2.62}], "agreement": {"margin": 0.05, "all methods": {"on_each_member's_sign": {"agree": 4, "disagree": 0}, "on_each_pair's_order": {"agree": 6, "disagree": 0}}, "LAK against HSE06": {"on_each_member's_sign": {"agree": 4, "disagree": 0}, "on_each_pair's_order": {"agree": 6, "disagree": 0}, "mean_difference": -0.0425, "mean_absolute_difference_as_percent_of_the_mean_size": 2.0, "mean_absolute_difference_in_changes_between_members_as_percent_of_their_mean_size": 2.3}, "r²SCAN against HSE06": {"on_each_member's_sign": {"agree": 4, "disagree": 0}, "on_each_pair's_order": {"agree": 6, "disagree": 0}, "mean_difference": 0.0825, "mean_absolute_difference_as_percent_of_the_mean_size": 3.8, "mean_absolute_difference_in_changes_between_members_as_percent_of_their_mean_size": 2.8}}}]}